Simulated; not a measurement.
{"formula": "BS2", "space_group": "P2_1/c", "property": "lattice thermal conductivity", "of": {"temperature_K": 300}, "method": {"name": "the phonons' Boltzmann equation with three-phonon, four-phonon and isotope scattering, and wave-like tunnelling between branches, on forces from r²SCAN+rVV10", "program": "The DFT code, phono3py 4.13 and FourPhonon 1.3, with our own scripts for the force constants", "known_error": "Our test against measurement left out runs that failed such a check."}, "notes": ["An element's sites are numbered in the order in which the structure lists them.", "Wavevectors q are in the reciprocal axes of the conventional cell.", "The remaining notes are on the crystal's structure and ground state.", "The gap in r²SCAN+rVV10 is typically 20 to 30% too narrow, by our tests."], "caution": "Some of these results are doubtful; see the notes after them.", "values": {"conductivity_W_per_m_K": null}, "structure": {"cell": {"a": 6.806, "b": 10.544, "c": 7.683, "beta": 117.68}, "sites": [["B", "4e", 0.02, 0.1344, 0.2516], ["B", "4e", 0.1728, 0.6334, 0.7655], ["S", "4e", 0.0832, 0.1977, 0.759], ["S", "4e", 0.2451, 0.5857, 0.2753], ["S", "4e", 0.245, 0.0329, 0.2728], ["S", "4e", 0.3886, 0.7393, 0.7845]], "relaxed_in": "r²SCAN+rVV10", "starting_structure": "a calculated one from the Materials Cloud three-dimensional crystals database, as copied in the data set Massive Atomic Diversity"}, "ground_state": {"method": "r²SCAN+rVV10", "program": "dft", "energy_above_hull_meV_per_atom": 0, "magnetic_order": "none"}, "notes_on_the_results": {"notes": ["The conductivity isn't settled, since the mesh of phonons is too coarse for it.", "The solution itself came to 1.60 W/(m K), as a mean over directions. That and the figures below may be far off, and count as no values. The force constants were fitted to the forces in 70 randomly displaced supercells, with Born charges found by perturbation theory with r²SCAN.", "By direction, the solution came to 0.70 W/(m K) along a, 3.50 along b and 0.60 along c. Across weak bonds the value is the least sure: in three layered crystals, other random supercells moved it by 11 to 24%, and the ratio of the best direction to the worst by up to 37%.", "The heat capacity is 1.46 MJ/(m³ K). In displacements as large as classical thermal motion's, the cubic forces are 15% of the harmonic ones. The strongest bonds set that figure, which says little of a loosely held atom. Over all the modes, most of which carry little heat, the phonons' widths are on average 4.5% of their frequencies, and would be 1.5% without four-phonon scattering. Four-phonon collisions make 21% of the scattering of those that carry the heat.", "Half of the heat is carried by phonons below 57 cm⁻¹, and nine tenths below 190, in a spectrum that reaches 1011 and whose widest gap runs from 516 to 837. Half is carried by free paths of over 7.6 nm, in modes that hold 2.8% of the heat capacity. Half is carried by phonons that are faster than 2.4 km/s, and half by those that live longer than 2.9 ps. These medians follow whichever modes still carry the heat, so more scattering can raise them. Those figures are of the mean over directions. In the worst one, half of the heat is carried by modes that hold 0.55% of the heat capacity, and the carriers' velocities have a median component that way of 1.4 km/s, and their lifetimes a median of 5.8 ps. In the best, those are 2.6%, 2.8 km/s and 2.3 ps.", "By frequency, in steps of 50 cm⁻¹ from zero, the shares of the heat are 42, 15, 24, 11, 1, 0 and 4%, with 5% above 350. By branch, counted from the lowest at each wavevector, the first 6 carry 13, 14, 15, 9, 3 and 1%, and the other 66 together 45%.", "These are the 8 modes with the largest shares of the heat on this mesh of 245 wavevectors, each with its number of equivalent wavevectors, its frequency, speed and lifetime, and their joint share: branch 2 at q = (0, 1/5, 0), ×2, 16 cm⁻¹, 2.9 km/s, 32 ps, 2.1%; branch 4 at q = (1/7, 1/5, −1/7), ×4, 47 cm⁻¹, 4.1 km/s, 7.3 ps, 1.9%; branch 4 at q = (1/7, 1/5, 0), ×4, 48 cm⁻¹, 4.0 km/s, 6.6 ps, 1.6%; branch 2 at q = (1/7, 1/5, −1/7), ×4, 28 cm⁻¹, 2.8 km/s, 13 ps, 1.5%; branch 4 at q = (0, 1/5, 2/7), ×4, 49 cm⁻¹, 4.3 km/s, 6.3 ps, 1.4%; branch 1 at q = (0, 1/5, 1/7), ×4, 19 cm⁻¹, 2.5 km/s, 15 ps, 1.4%; branch 2 at q = (1/7, 1/5, 0), ×4, 29 cm⁻¹, 2.8 km/s, 11 ps, 1.3%; branch 2 at q = (1/7, 0, −1/7), ×2, 16 cm⁻¹, 2.1 km/s, 29 ps, 1.2%. The modes nearest Γ also stand for the longer waves that the mesh misses, so their shares, and those of the lowest frequencies, depend on the mesh. The four-phonon rates are sampled at random, so the lifetime and share of a mode that is scattered mostly that way can be far off.", "It would be 39% higher without four-phonon scattering, 5% higher with one isotope of each element, and 1% lower by relaxation times, which treat every collision as resisting the flow. Tunnelling between modes gives 11% of it, or 0.17 W/(m K), which is left out of the shares of the heat above. Our own correction for the longest sound waves, which phono3py's mesh samples poorly, gives 8% of the conductivity. In grains of 100 nm, whose walls scatter every phonon, it is 1.42 W/(m K), or 89% as much. Of the heat in those grains, tunnelling aside, half is carried below 63 cm⁻¹ and nine tenths below 198, and the lowest three branches carry 37%. With the bulk crystal's tunnelling, the conductivity within such a grain is 0.57 W/(m K) along a, 3.15 along b and 0.52 along c. Tunnelling isn't calculated again for the mean values without four-phonon scattering, with one isotope of each element and in grains, but is held at 0.17 W/(m K).", "By the fitted force constants, the lowest optical mode at Γ is 46 cm⁻¹, with 89% of its kinetic energy on S (35% on S4 and 26% on S2) and 11% on B; and the lowest mode of the waves that double the cell, at q = (0, 1/2, 0), is 25 cm⁻¹, moving the atoms mostly along c, with 87% of its kinetic energy on S (24% on S4 and 23% on S2) and 13% on B. Under 40 cm⁻¹ the fit can be off by tens of cm⁻¹, and can hide a weak instability.", "At 300 K its phonons are strongly damped. Heat then also shifts their frequencies, which is left out, and can change the value by a third or more. The widths and the four-phonon share may be too high, and the conductivity too low, since the crystal has stiff bonds, with phonons up to 1011 cm⁻¹, and where such bonds swing, as in a molecular ion, this method can overstate four-phonon scattering.", "A separate calculation of its harmonic spectrum, by frozen waves, found no imaginary mode at its own wavevectors."]}, "run_times": {"this_property": ["Drawing of randomly displaced supercells: 2 s on 4 vCPUs (AMD EPYC).", "r²SCAN+rVV10 single point, 74 runs: from 9 s (96 atoms, 3 k-points) to 34 s (120 atoms, 6 k-points) on 16 vCPUs (AMD EPYC), summing to 21 min.", "r²SCAN DFPT permittivity and Born charges with their ground state (24 atoms, 32 k-points, further k-points of its own for the field's response): 18 s on 16 vCPUs (AMD EPYC).", "phono3py and FourPhonon, phonon Boltzmann transport with three-phonon scattering and randomly sampled four-phonon processes, after a fit of force constants to given forces (24 atoms, 245 three-phonon q-points): 6.7 min on 16 vCPUs (AMD EPYC).", "Together these used 7.4 vCPU-hours."]}}